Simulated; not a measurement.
{"material": "amorphous SiO₂/largely crystalline HfO₂ with an oxide layer of 50% Cs and 50% Gd", "family": "dipole layers between amorphous silica and largely crystalline hafnia", "design": {"dopant": "Gd", "codopant": "Cs", "share": 50}, "added_cations_1e14_per_cm2": {"Cs": 3.63, "Gd": 3.63}, "method": "Learned potentials made this structure. NEP89 quenched the two films, and PET-MAD relaxed them, and then, with every mass set to 25 u, melted the middle of the stack at 5000 K, held it at 3200 K for 4.5 ps, cooled it to 1400 K in 9 ps and then to 100 K, and relaxed it. r²SCAN in VASP at 420 eV (PAW, Γ point, dipole correction) then relaxed it for up to 12 steps, towards 0.12 eV/Å. Atoms tagged 0 stayed where the potentials put them, and those tagged 2 moved as one body. A threshold shift is the vacuum step of a blank, which is the same stack with a layer of HfO₂, less this stack's. The learned potential is poor for open 4f shells, so it melted Y in place of Gd, and only the DFT relaxation tells the two apart. There Gd is trivalent, with its 4f electrons held in the core, so their levels are left out of the gap. Our DFT code has no PAW file of Eu, Gd or Yb with 4f in the core, so VASP calculated these cells. The undoped ones are our DFT code's.", "check_against_measurements": "This method missed its check: for six elements, differences between mean shifts were 0.32 V off, where 0.25 was allowed and predicting no change gives 0.44. That supports a large change's direction, and not its size. The other quantities are unchecked. No measured shift was compared for Cs. Measured with Gd alone, in other stacks: about −0.35 V from a cap of unknown dose, though +0.11 V without the gate's silicon overlayer (Caraveo-Frescas et al., Applied Physics Letters, 2012).", "limits": "There is no silicon channel, gate metal or fixed charge, and the layer was put at the interface by hand. The potentials have no explicit long-range electrostatics. PET-MAD's energies favour large dipoles more than r²SCAN's do, so it probably exaggerates differences between layers. The slab's free faces can set its gap. The melt's height is fixed by an assumed volume for each oxide, which the added thickness mostly repeats.", "note": "This is one small glass. Its step scatters from glass to glass by 0.6 to 1.2 V, depending on the layer, so only the mean of many is a prediction. A state's shares are of its weight inside VASP's PAW spheres, and another division would give other shares.", "zero_of_the_shifts": "The blank only adds HfO₂ to HfO₂, which should shift nothing, yet its vacuum step lies 0.26 ± 0.05 V from that of the stack with no layer, for an unknown cause. So the zero of these shifts is unsure by about that much, and those from the blank were mostly more negative than the measured ones.", "threshold_shift_of_all_cells_V": {"mean": -1.103, "standard_error": 0.09, "cells": 126, "mean_from_the_stack_with_no_layer": -0.842}, "r2SCAN": {"vacuum_step_hafnia_less_silica_eV": -1.608, "slab_gap_eV": 3.859, "highest_filled_state_shares": {"Si": 0.0, "O": 0.83, "Hf": 0.03, "Cs": 0.01, "Gd": 0.13}, "lowest_empty_state_shares": {"Si": 0.0, "O": 0.15, "Hf": 0.85, "Cs": 0.0, "Gd": 0.0}, "threshold_shift_V": 0.203, "largest_force_left_eV_per_angstrom": 0.284, "dopants": {"Cs": {"effective_coordination_number": 6.96, "oxygen_bond_angstrom": 3.163, "share_of_its_oxygens_on_Si": 0.61, "share_of_its_oxygens_on_Hf": 0.46}, "Gd": {"effective_coordination_number": 4.98, "oxygen_bond_angstrom": 2.24, "share_of_its_oxygens_on_Si": 0.25, "share_of_its_oxygens_on_Hf": 0.8}}, "Si_O_Si_bridges": 45, "oxygens_on_one_Si": 7, "O_O_bonds": 0}, "structure_from_the_learned_potentials": {"cell_angstrom": [10.5, 10.5, 30.0], "elements": "Si O Si O O Si Si O Si O O O O Si O Si O O O O Si O Si O O Si Si Si O O O O Si O O Si O O O Si O O O Si O Si O O O O O O O Si Si O O O O O O O Si Si Si O Si O O Si O O O Hf O O O Hf Hf O Hf O O O O O O O O O O Hf O O O Hf O O O Hf O O O O O Hf O O O Hf O Hf O Hf Hf O Hf O O O O O Hf Hf O Hf Hf O O O Hf O Hf Hf O O Hf O O O Hf O Hf Hf O O O O Cs Cs Gd Gd O Cs O Gd Gd O O Cs", "tags": "0000110001101111111110100001111010101101010011010100110011100000000011001221112122121221222111111121221122212212212212111222111122122112212221111111111111111111", "positions_angstrom": [[4.75, 7.036, 8.71], [2.42, 5.132, 5.964], [0.911, 1.338, 6.229], [9.968, 1.146, 5.46], [8.276, 0.718, 12.065], [7.259, 5.539, 9.346], [4.015, 5.354, 6.342], [6.361, 6.863, 8.92], [9.177, 10.267, 5.893], [10.41, 7.862, 10.105], [5.644, 0.682, 11.906], [8.077, 5.046, 8.063], [1.946, 5.942, 14.795], [4.23, 0.718, 11.075], [6.186, 4.565, 10.088], [0.348, 7.914, 11.908], [2.796, 4.338, 10.387], [0.561, 8.015, 13.688], [4.538, 0.777, 9.479], [2.147, 8.9, 9.303], [1.613, 4.782, 9.408], [4.184, 5.686, 7.951], [2.98, 8.508, 10.61], [8.884, 2.545, 8.175], [4.571, 6.675, 5.554], [6.017, 2.934, 6.317], [1.333, 4.062, 6.558], [6.998, 1.474, 11.461], [1.997, 7.812, 11.675], [6.715, 5.528, 12.618], [3.611, 9.768, 11.396], [9.097, 10.41, 7.533], [9.679, 5.159, 11.265], [2.568, 8.235, 5.573], [3.335, 1.959, 11.497], [8.727, 3.839, 7.202], [9.945, 9.31, 11.957], [7.029, 1.314, 9.834], [7.56, 3.459, 6.112], [0.583, 6.838, 14.771], [10.188, 4.301, 6.564], [6.893, 2.971, 12.035], [1.618, 2.688, 5.723], [0.97, 7.788, 8.926], [1.696, 6.328, 8.952], [9.823, 0.375, 11.547], [4.386, 8.223, 7.65], [0.387, 1.184, 12.363], [6.209, 0.022, 7.569], [9.8, 0.677, 9.947], [0.701, 8.116, 7.391], [10.209, 9.089, 5.373], [0.177, 4.555, 10.127], [3.133, 3.567, 11.768], [6.171, 10.5, 5.939], [0.667, 1.459, 7.829], [8.392, 5.799, 10.456], [4.576, 4.179, 12.184], [4.198, 7.48, 10.182], [5.818, 1.536, 5.478], [7.659, 10.104, 5.363], [1.819, 3.884, 8.079], [4.148, 8.184, 6.027], [5.887, 1.155, 8.679], [1.2, 8.951, 6.087], [4.926, 4.071, 5.924], [9.696, 1.158, 8.419], [5.078, 9.391, 5.438], [9.392, 4.065, 12.4], [6.097, 4.374, 11.714], [1.77, 10.483, 6.099], [5.759, 2.565, 7.888], [3.875, 2.078, 19.494], [4.237, 2.546, 24.213], [0.237, 9.55, 22.624], [6.733, 4.296, 21.029], [3.739, 9.846, 19.516], [7.672, 7.859, 18.88], [6.903, 7.796, 23.11], [9.5, 6.604, 19.27], [4.24, 6.045, 24.212], [3.094, 0.797, 24.634], [6.381, 0.775, 20.831], [5.536, 7.794, 24.582], [0.642, 7.367, 16.361], [0.239, 6.048, 22.624], [5.488, 9.549, 22.626], [0.927, 1.959, 15.711], [0.284, 4.296, 24.579], [8.013, 2.546, 22.821], [8.016, 6.046, 22.819], [9.67, 6.134, 17.14], [8.838, 9.431, 19.194], [0.739, 2.547, 18.68], [4.24, 4.475, 20.345], [5.521, 5.944, 20.541], [0.711, 4.703, 17.104], [6.409, 6.048, 18.7], [8.344, 4.296, 24.632], [2.435, 5.904, 16.77], [5.485, 2.547, 22.626], [3.096, 7.797, 24.634], [1.227, 9.225, 18.6], [3.391, 7.59, 17.22], [0.234, 2.545, 22.621], [9.489, 2.545, 24.209], [3.093, 4.297, 24.637], [6.821, 7.766, 20.889], [5.535, 4.295, 24.582], [9.492, 9.545, 24.212], [1.376, 0.892, 20.998], [9.488, 6.045, 24.209], [0.287, 0.797, 24.581], [0.559, 6.119, 20.407], [1.652, 4.296, 23.108], [2.766, 9.547, 22.822], [5.31, 9.397, 20.475], [5.488, 6.046, 22.625], [6.427, 4.557, 15.683], [1.387, 7.821, 20.958], [1.167, 4.235, 20.886], [8.346, 0.798, 24.637], [4.239, 9.546, 24.211], [6.902, 0.796, 23.111], [6.406, 9.502, 18.744], [7.758, 0.719, 18.996], [10.108, 2.802, 16.851], [8.172, 7.45, 17.037], [2.763, 2.547, 22.823], [2.766, 6.045, 22.822], [5.426, 2.671, 20.442], [5.536, 0.798, 24.583], [1.652, 0.796, 23.107], [2.775, 8.151, 19.016], [8.803, 1.356, 17.486], [8.014, 9.547, 22.828], [1.654, 7.796, 23.108], [4.279, 7.539, 20.407], [8.345, 7.794, 24.636], [0.286, 7.798, 24.58], [6.901, 4.296, 23.108], [9.117, 1.229, 20.373], [6.582, 4.356, 17.553], [0.195, 2.352, 20.547], [1.933, 6.115, 18.959], [8.571, 4.423, 17.468], [6.541, 2.583, 18.682], [9.181, 3.088, 15.059], [9.373, 9.888, 15.326], [7.181, 8.381, 11.399], [8.042, 4.662, 14.2], [0.429, 2.804, 13.695], [2.094, 3.831, 12.905], [4.332, 6.912, 13.708], [9.652, 6.006, 14.961], [2.685, 3.727, 18.967], [0.147, 9.68, 20.308], [3.782, 4.556, 17.277], [10.196, 6.43, 12.115], [3.157, 0.535, 16.867]]}, "structure_after_r2SCAN": {"cell_angstrom": [10.5, 10.5, 30.0], "elements": "Si O Si O O Si Si O Si O O O O Si O Si O O O O Si O Si O O Si Si Si O O O O Si O O Si O O O Si O O O Si O Si O O O O O O O Si Si O O O O O O O Si Si Si O Si O O Si O O O Hf O O O Hf Hf O Hf O O O O O O O O O O Hf O O O Hf O O O Hf O O O O O Hf O O O Hf O Hf O Hf Hf O Hf O O O O O Hf Hf O Hf Hf O O O Hf O Hf Hf O O Hf O O O Hf O Hf Hf O O O O Cs Cs Gd Gd O Cs O Gd Gd O O Cs", "tags": "0000110001101111111110100001111010101101010011010100110011100000000011001221112122121221222111111121221122212212212212111222111122122112212221111111111111111111", "positions_angstrom": [[4.75, 7.036, 8.71], [2.42, 5.132, 5.964], [0.911, 1.338, 6.229], [9.968, 1.146, 5.46], [8.177, 0.676, 12.076], [7.255, 5.55, 9.332], [4.015, 5.354, 6.342], [6.361, 6.863, 8.92], [9.177, 10.267, 5.893], [10.386, 7.876, 10.076], [5.532, 0.846, 11.924], [8.077, 5.046, 8.063], [1.378, 6.064, 14.923], [4.16, 0.71, 11.039], [6.176, 4.536, 10.001], [0.295, 8.017, 11.858], [2.702, 4.326, 10.432], [0.365, 8.225, 13.636], [4.526, 0.778, 9.46], [2.157, 8.884, 9.311], [1.547, 4.764, 9.418], [4.184, 5.686, 7.951], [2.979, 8.481, 10.626], [8.884, 2.545, 8.175], [4.571, 6.675, 5.554], [6.017, 2.934, 6.317], [1.333, 4.062, 6.558], [6.952, 1.486, 11.447], [1.956, 7.858, 11.699], [6.493, 5.534, 12.518], [3.678, 9.717, 11.384], [9.097, 10.41, 7.533], [9.63, 5.241, 11.299], [2.568, 8.235, 5.573], [3.079, 1.83, 11.389], [8.727, 3.839, 7.202], [9.97, 9.438, 11.815], [7.017, 1.271, 9.832], [7.56, 3.459, 6.112], [0.138, 7.117, 14.753], [10.188, 4.301, 6.564], [7.003, 3.008, 11.951], [1.618, 2.688, 5.723], [0.97, 7.788, 8.926], [1.66, 6.311, 8.969], [9.763, 0.507, 11.59], [4.386, 8.223, 7.65], [0.172, 1.383, 12.534], [6.209, 0.022, 7.569], [9.81, 0.833, 9.989], [0.701, 8.116, 7.391], [10.209, 9.089, 5.373], [0.114, 4.566, 10.174], [3.055, 3.432, 11.735], [6.171, 10.5, 5.939], [0.667, 1.459, 7.829], [8.344, 5.845, 10.474], [4.591, 3.842, 12.028], [4.164, 7.422, 10.185], [5.818, 1.536, 5.478], [7.659, 10.104, 5.363], [1.819, 3.884, 8.079], [4.148, 8.184, 6.027], [5.887, 1.155, 8.679], [1.2, 8.951, 6.087], [4.926, 4.071, 5.924], [9.696, 1.158, 8.419], [5.078, 9.391, 5.438], [9.287, 4.257, 12.515], [6.062, 4.305, 11.609], [1.77, 10.483, 6.099], [5.759, 2.565, 7.888], [3.384, 2.69, 19.532], [3.619, 3.274, 24.198], [-0.382, 10.278, 22.609], [6.174, 5.022, 21.028], [3.154, 10.495, 19.478], [7.113, 8.498, 18.85], [6.284, 8.524, 23.095], [8.931, 7.194, 19.255], [3.621, 6.773, 24.197], [2.475, 1.525, 24.62], [5.796, 1.455, 20.82], [4.918, 8.523, 24.567], [0.174, 7.771, 16.301], [-0.38, 6.776, 22.609], [4.869, 10.277, 22.611], [0.666, 2.543, 15.978], [-0.334, 5.024, 24.564], [7.394, 3.274, 22.806], [7.397, 6.775, 22.804], [9.1, 6.683, 17.138], [8.245, 10.072, 19.219], [0.166, 3.084, 18.782], [3.692, 5.125, 20.375], [4.942, 6.631, 20.517], [0.16, 5.262, 17.309], [5.853, 6.69, 18.675], [7.725, 5.025, 24.617], [1.918, 6.467, 16.87], [4.866, 3.276, 22.611], [2.477, 8.525, 24.619], [0.646, 9.824, 18.494], [2.849, 8.172, 17.222], [-0.385, 3.273, 22.606], [8.87, 3.273, 24.194], [2.474, 5.025, 24.622], [6.227, 8.448, 20.864], [4.916, 5.023, 24.567], [8.873, 10.274, 24.198], [0.752, 1.67, 21.02], [8.87, 6.773, 24.194], [-0.332, 1.526, 24.566], [-0.0, 6.821, 20.394], [1.034, 5.025, 23.093], [2.147, 10.275, 22.807], [4.731, 10.071, 20.447], [4.869, 6.774, 22.61], [5.829, 4.951, 15.614], [0.814, 8.532, 20.936], [0.56, 4.94, 20.878], [7.727, 1.526, 24.622], [3.621, 10.275, 24.196], [6.284, 1.525, 23.096], [5.827, 10.146, 18.72], [7.191, 1.351, 18.996], [9.697, 3.349, 16.934], [7.701, 8.089, 17.038], [2.144, 3.275, 22.808], [2.148, 6.774, 22.807], [4.91, 3.365, 20.448], [4.917, 1.526, 24.568], [1.033, 1.524, 23.092], [2.21, 8.809, 18.98], [8.327, 1.944, 17.562], [7.396, 10.275, 22.813], [1.035, 8.524, 23.093], [3.71, 8.214, 20.37], [7.726, 8.522, 24.621], [-0.332, 8.526, 24.565], [6.283, 5.024, 23.093], [8.479, 1.897, 20.402], [5.914, 4.974, 17.496], [-0.505, 3.08, 20.593], [1.402, 6.78, 18.982], [7.949, 5.038, 17.266], [5.992, 3.267, 18.659], [8.87, 3.319, 15.093], [9.368, 10.376, 15.534], [7.099, 8.356, 11.583], [7.665, 4.867, 14.309], [0.279, 3.104, 13.804], [2.178, 3.791, 12.992], [3.903, 6.377, 13.672], [9.133, 6.439, 14.944], [2.112, 4.285, 19.027], [-0.392, 10.414, 20.242], [3.367, 5.191, 17.373], [10.194, 6.517, 12.11], [3.182, 1.216, 16.769]]}, "run_times": ["melt and quench of 2 cells with the learned potential PET-MAD, 64 runs (160 atoms): 2,176 to 5,678 s each on 4 vCPUs (AMD EPYC, Intel Xeon).", "r²SCAN relaxation in VASP, 126 runs (160 atoms): 1,190 to 7,216 s each on 16 vCPUs (AMD EPYC, Intel Xeon).", "HSE06 single point in VASP, 4 runs (160 atoms): 1,273 to 1,780 s each on 16 vCPUs (AMD EPYC, Intel Xeon)."]}